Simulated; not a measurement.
{"property": "how strain changes a hop's barrier", "host": "hcp Ti", "formula": "Ti", "defect": "Ga on a site of Ti paired with a vacancy of Ti", "symbol": "Ga_Ti–v_Ti", "method": "Plane-wave PAW DFT, in a supercell of 96 sites with 4×4×3 k-points, Methfessel–Paxton smearing of 0.2 eV and the defect's own symmetry, at 0 K and without vibrations, dispersion or spin–orbit coupling. The starts are the lowest form and the highest saddle of the lowest path for long-range travel that a search with elastic bands had found in r²SCAN, without strain and with an older build. That path keeps the vacancy within 4.2 Å of the guest. PBEsol relaxed the atoms to 0.005 eV/Å without strain, and to 0.01 at each strain of the series. The saddle, to twice those forces, came from a minimum-mode search on 2×2×2 k-points that tested its curvature and order once but not its ends, and was mostly followed by relaxations across that mode and our own Newton steps along it. r²SCAN and RPBE each moved the atoms again, without strain. Each method has its own lattice and elastic constants, and its cutoff's middle is 390 eV in PBEsol, 450 eV in r²SCAN and 390 eV in RPBE. Each relaxed cell was searched for lower electronic states of that symmetry. A strained one starts from the unstrained structure and magnetic order, so another form may come lower under strain. Dipoles come from the stress less the perfect supercell's, averaged over the defect's own symmetry.", "known_error": "This kind missed its check against measurements. The main methods missed five measured migration volumes, all small and four of them in metals, by 93% of their mean size on average, and one in its sign. PBEsol came within 15% on average of ten activation volumes of diffusion in Cu, Ag, Au and Al, but those are mostly the vacancy's formation. Five interstitials' anisotropies at rest in bcc metals came within 4% on average, though four were measured only as one range. No compound or saddle's anisotropy was checked. The k-mesh suits the barrier and the migration volume, in which its error mostly cancels, but is coarse for each state's own relaxation volume and dipole. ", "definitions": "Strain and stress are positive in tension. The conventional cell's a lies along x and its b in the plane of x and y, and tensors are listed as xx, yy, zz, yz, xz and xy. The elastic dipole is minus the formation energy's slope in the strain, with the atoms' chemical potentials fixed. The relaxation volume is that energy's slope in the pressure, where 1 Å³ is 6.24 meV/GPa. It's the crystal's change of volume at a fixed number of sites. An atom's listed neighbours are only its nearest, and may leave out bonds that are over about a tenth longer. So these volumes and the series leave out the new site that a vacancy's atom may take elsewhere, which its formation volume and enthalpy would include. The barrier is the saddle's energy over the lowest form's, which needn't lie beside it, and leaves out the defect's formation. The migration dipole is the saddle's less the mean over the lowest form's orientations, and a positive migration volume means that pressure raises the barrier. Under biaxial strain the crystal is a film on the named plane with a free face, and under uniaxial stress a bar along the named direction with free sides, both by linear elasticity. Slopes are for the printed orientation under each equivalent plane or direction. The series takes at each sign the one that lowers the energy most, as if the defect could turn, and does so for the form and the saddle separately, so it gives the easiest copy of this hop, which needn't be enough for long-range travel. The barrier's slopes hold only while a strain splits the lowest form's orientations by less than kT.", "notes": ["In this host the slopes under biaxial strain or uniaxial stress may depend on the k-mesh. In three of eight repeats on a finer k-mesh in non-cubic metals, a single defect's slope under biaxial strain or uniaxial stress moved by 12 to 17%, while its volume held.", "Another form lay within 0.15 eV of the lowest, and could fall below it under strain.", "Without strain, one such path runs only within one plane, or any equivalent one, and the search found none as low that spreads further."], "host_crystal": {"space_group": "P6_3/mmc", "a_b_c_Å": {"PBEsol": [2.901, 2.901, 4.589], "r²SCAN": [2.935, 2.935, 4.637], "RPBE": [2.967, 2.967, 4.695]}, "volume_per_atom_Å3": {"PBEsol": 16.72, "r²SCAN": 17.3, "RPBE": 17.89}, "bulk_modulus_GPa": {"PBEsol": 120, "r²SCAN": 118, "RPBE": 106}, "elastic_constants_in_PBEsol_GPa": {"C11": 178, "C12": 95, "C13": 82, "C33": 201, "C44": 41, "C66": 41}}, "lowest_form": {"structure_in_PBEsol": {"point_group_within_0.04_Å": "m", "in_words": "One Ga has 11 Ti at 2.77 to 2.89 Å, and lies on a site of Ti, which in the perfect crystal has 12 neighbours at a mean 2.87 Å. A site of Ti, which in the perfect crystal has 12 neighbours at a mean 2.87 Å, is empty, with 11 Ti at 2.73 to 2.98 Å and 1 Ga at 2.85 Å from its middle.", "nearest_atoms_Å": ["Ga -0.73 0.42 -1.15", "Ti 0.65 -2.04 -1.06", "Ti 2.09 0.46 -1.06", "Ti 0.72 -0.42 -3.36", "Ti -0.61 2.02 1.13", "Ti 0.73 -2.08 3.39", "Ti 2.17 0.41 3.39", "Ti -2.06 -0.48 1.13", "Ti -0.72 0.42 3.42", "Ti -0.72 2.06 -3.44", "Ti -2.15 -0.41 -3.44", "Ti -2.17 2.88 -1.13", "Ti -3.58 0.44 -1.13", "Ti 0.74 2.91 -1.17", "Ti -2.15 -2.09 -1.17", "Ti 2.23 -2.91 1.14", "Ti 3.63 -0.47 1.14", "Ti 2.20 2.16 1.17", "Ti -0.77 -2.99 1.17"]}, "change_in_the_cell's_moment_μB": {"PBEsol": 0.0, "r²SCAN": 0.9, "RPBE": 0.0}, "guest's_moment_μB": {"PBEsol": 0.0, "r²SCAN": 0.0, "RPBE": 0.0}, "elastic_dipole_eV": {"PBEsol": [-8.5, -6.7, -7.1, -0.2, 0.4, 1.5], "r²SCAN": [-8.1, -6.3, -6.3, -0.2, 0.4, 1.5], "RPBE": [-7.3, -5.8, -6.1, -0.3, 0.5, 1.3]}, "relaxation_volume_Å3": {"PBEsol": -10.0, "r²SCAN": -9.4, "RPBE": -9.7}}, "saddle": {"structure_in_PBEsol": {"point_group_within_0.04_Å": "mm2", "in_words": "One Ga lies between the sites, with 4 Ti at 2.59 to 2.74 Å. A site of Ti, which in the perfect crystal has 12 neighbours at a mean 2.87 Å, is empty, with 10 Ti at 2.75 to 2.97 Å and 1 Ti at 3.19 Å from its middle. A second has the same distances. The host's other largest moves are Ti by 0.34 Å.", "nearest_atoms_Å": ["Ga -0.15 -0.09 0.00", "Ti -2.39 -1.38 0.00", "Ti 0.94 0.54 2.39", "Ti 0.94 0.54 -2.39", "Ti 2.23 1.28 0.00", "Ti -0.65 -2.01 2.20", "Ti -0.65 -2.01 -2.20", "Ti -2.06 0.45 2.20", "Ti -2.06 0.45 -2.20", "Ti 2.20 -2.02 2.23", "Ti 2.20 -2.02 -2.23", "Ti -0.65 2.92 2.23", "Ti -0.65 2.92 -2.23", "Ti 3.64 -1.16 0.00", "Ti 0.82 3.73 0.00", "Ti -3.53 1.35 0.00", "Ti -0.59 -3.73 0.00", "Ti -2.14 3.77 0.00", "Ti 2.19 -3.74 0.00"]}, "elastic_dipole_eV": {"PBEsol": [-1.5, -7.6, -8.8, 0.0, 0.0, 5.3], "r²SCAN": [-1.0, -6.9, -9.6, 0.0, 0.0, 5.1], "RPBE": [-0.7, -6.2, -7.4, 0.0, 0.0, 4.7]}, "relaxation_volume_Å3": {"PBEsol": -7.9, "r²SCAN": -8.0, "RPBE": -7.2}}, "hop": {"largest_moves_between_its_ends": "Ga by (-1.5, 2.6, 0.0) Å", "barrier_eV": {"PBEsol": 0.79, "r²SCAN": 0.9, "RPBE": 0.72}, "migration_dipole_eV": {"PBEsol": [6.1, 0.0, -1.7, 0.0, 0.0, 5.3], "r²SCAN": [6.2, 0.3, -3.3, 0.0, 0.0, 5.1], "RPBE": [5.8, 0.4, -1.3, 0.0, 0.0, 4.7]}, "migration_volume_Å3": {"PBEsol": 2.1, "r²SCAN": 1.4, "RPBE": 2.6}, "slopes_of_the_barrier": {"meV_per_%_of_biaxial_strain": {"(0 0 1)": {"PBEsol": -74, "r²SCAN": -91, "RPBE": -72}}, "meV_per_%_of_strain_under_uniaxial_stress": {"[1 0 0], [1 1 0]": {"PBEsol": -65, "r²SCAN": -69, "RPBE": -60}, "[0 1 0]": {"PBEsol": 66, "r²SCAN": 52, "RPBE": 54}}}, "classical_rates_with_an_assumed_prefactor_of_1e13_per_s": {"at_400_°C": {"log10_of_hops_per_s": {"PBEsol": 7.1, "r²SCAN": 6.3, "RPBE": 7.6}, "factor_at_1_GPa_of_pressure": {"PBEsol": 0.8, "r²SCAN": 0.86, "RPBE": 0.76}, "range_of_the_methods_in_decades": 1.3}}}, "agreement_of_the_methods": "Each of the defect's volumes and slopes has 3 methods. Of the 6 that aren't close to zero, they agree on every sign, and their range is a median 17% of the largest size.", "series_in_PBEsol": {"hydrostatic_pressure": {"volume_change_%": [-1.5, 0.0, 1.5], "pressure_GPa": [1.85, 0.0, -1.74], "lowest_form": {"mean_distance_from_Ga_to_its_11_nearest_Ti_Å": [2.811, 2.828, 2.844], "mean_distance_from_an_empty_site_of_Ti_to_its_neighbours_Å": [2.817, 2.837, 2.857]}, "saddle": {"mean_distance_from_Ga_to_its_4_nearest_Ti_Å": [2.67, 2.683, 2.695], "mean_distance_from_an_empty_site_of_Ti_to_its_neighbours_less_any_that_has_left_its_site_Å": [2.858, 2.876, 2.894]}, "barrier_eV": [0.815, 0.792, 0.769]}, "biaxial_strain_on_(0 0 1)": {"strain_%": [-2.0, -1.0, 0.0, 1.0, 2.0], "stress_GPa": [-4.26, -2.1, 0.0, 2.02, 3.93], "volume_change_per_unit_strain": 1.18, "lowest_form": {"mean_distance_from_Ga_to_its_11_nearest_Ti_Å": [2.805, 2.817, 2.828, 2.837, 2.845], "mean_distance_from_an_empty_site_of_Ti_to_its_neighbours_Å": [2.815, 2.826, 2.837, 2.846, 2.855]}, "saddle": {"mean_distance_from_Ga_to_its_4_nearest_Ti_Å": [2.662, 2.672, 2.683, 2.695, 2.71], "mean_distance_from_an_empty_site_of_Ti_to_its_neighbours_less_any_that_has_left_its_site_Å": [2.856, 2.866, 2.876, 2.884, 2.893]}, "barrier_eV": [0.929, 0.864, 0.792, 0.715, 0.629]}, "uniaxial_stress_along_[1 0 0]_unless_another_is_named": {"strain_%": [-1.0, 0.0, 1.0], "stress_GPa": [-1.24, 0.0, 1.11], "volume_change_per_unit_strain": 0.34, "lowest_form": {"direction": ["[1 0 0]", null, "[1 1 0]"], "mean_distance_from_Ga_to_its_11_nearest_Ti_Å": [2.824, 2.828, 2.829], "mean_distance_from_an_empty_site_of_Ti_to_its_neighbours_Å": [2.833, 2.837, 2.838]}, "saddle": {"direction": ["[0 1 0]", null, "[1 0 0]"], "mean_distance_from_Ga_to_its_4_nearest_Ti_Å": [2.695, 2.683, 2.694], "mean_distance_from_an_empty_site_of_Ti_to_its_neighbours_less_any_that_has_left_its_site_Å": [2.875, 2.876, 2.88]}, "barrier_eV": [0.741, 0.792, 0.752]}}, "run_times": ["PBEsol relaxation and search for lower states of the perfect supercell, in the DFT code (96 atoms): 50 s on 32 vCPUs (AMD EPYC).", "PBEsol relaxation and search for lower states, in the DFT code (95 atoms): 612 s on 32 vCPUs (AMD EPYC 9755).", "PBEsol relaxations and searches for lower states under strain of the perfect supercell, in the DFT code, 5 runs (96 atoms): 106 to 193 s each on 32 vCPUs (AMD EPYC).", "PBEsol relaxations and searches for lower states under strain, in the DFT code, 3 runs (95 atoms): 630 to 2,579 s each on 32 vCPUs (AMD EPYC, Intel Xeon).", "PBEsol saddle search, in the DFT code (95 atoms): 486 s on 32 vCPUs (Intel Xeon).", "PBEsol saddle search and search for lower states, in the DFT code (95 atoms): 343 s on 32 vCPUs (Intel Xeon).", "PBEsol saddle searches and searches for lower states under strain, in the DFT code, 3 runs (95 atoms): 505 to 1,481 s each on 32 vCPUs (AMD EPYC 9755, Intel Xeon).", "r²SCAN relaxation and search for lower states of the perfect supercell, in the DFT code (96 atoms): 77 s on 32 vCPUs (AMD EPYC).", "r²SCAN relaxation and search for lower states, in the DFT code (95 atoms): 4,662 s on 32 vCPUs (Intel Xeon).", "r²SCAN saddle search and search for lower states, in the DFT code (95 atoms): 5,679 s on 32 vCPUs (Intel Xeon).", "RPBE relaxation and search for lower states of the perfect supercell, in the DFT code (96 atoms): 51 s on 32 vCPUs (AMD EPYC).", "RPBE relaxation and search for lower states, in the DFT code (95 atoms): 467 s on 32 vCPUs (Intel Xeon).", "RPBE saddle search and search for lower states, in the DFT code (95 atoms): 554 s on 32 vCPUs (AMD EPYC 9755)."]}